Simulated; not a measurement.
{"formula": "V2O5", "space_group": "C2/c", "property": "a calculation that gave no result", "of": {"calculation": "a core-hole calculation", "settings": {"element": "V", "functional": "hse06"}}, "method": {"name": "a core-hole calculation in HSE06, for the crystal as relaxed in r²SCAN", "program": "dft"}, "notes": ["The remaining notes are on the crystal's structure and ground state.", "A real form can lie above another if it is made at high pressure or temperature. DFT can also misrank two forms, as r²SCAN puts rutile above anatase, and hcp Co above bcc.", "The gap in r²SCAN is typically 20 to 30% too narrow, by our tests."], "caution": "The crystal's structure or ground state is in some doubt; see the notes after the results.", "structure": {"cell": {"a": 11.847, "b": 4.647, "c": 5.344, "beta": 103.82}, "sites": [["V", "8f", 0.1413, 0.239, 0.2401], ["O", "4e", 0, 0.1146, 0.25], ["O", "8f", 0.1094, 0.4378, 0.9822], ["O", "8f", 0.2039, 0.0679, 0.6327]], "relaxed_in": "r²SCAN", "starting_structure": "a calculated one from the Materials Project"}, "ground_state": {"method": "r²SCAN", "program": "dft", "energy_above_hull_meV_per_atom": 49, "magnetic_order": "none"}, "notes_on_the_results": {"notes": ["The DFT code gave no binding energy, since with the hole the supercell's moments or occupations changed by more than it allows for a hole.", "The remaining notes are on the crystal's structure and ground state.", "The crystal lies 49 meV per atom above another structure of this formula, one from our own calculations in space group P4/n.", "Another structure of this formula, a measured one (COD 2020756) in space group Pmmn, lies 37 meV per atom below the crystal."]}, "run_times": {"this_calculation": ["HSE06 single point (14 atoms, 72 k-points): 23 s on 16 vCPUs (AMD EPYC).", "r²SCAN DFPT permittivity and Born charges with their ground state (14 atoms, 128 k-points, further k-points of its own for the field's response): 11 s on 16 vCPUs (AMD EPYC).", "pydefect, image-charge correction: 1 s on 4 vCPUs (AMD EPYC).", "HSE06 ΔSCF core-level binding energy from a ground state and a spin-polarised core-hole run, with its final state rejected (84 atoms, 12 k-points): 2.7 h on 32 vCPUs (AMD EPYC).", "Together these used 87 vCPU-hours."]}}